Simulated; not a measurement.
{"material": "amorphous SiO₂/largely crystalline HfO₂ with an oxide layer of 75% Sc and 25% P", "family": "dipole layers between amorphous silica and largely crystalline hafnia", "design": {"dopant": "P", "codopant": "Sc", "share": 75}, "added_cations_1e14_per_cm2": {"P": 1.81, "Sc": 5.44}, "method": "Learned potentials made this structure. NEP89 quenched the two films, and PET-MAD relaxed them, and then, with every mass set to 25 u, melted the middle of the stack at 5000 K, held it at 3200 K for 4.5 ps, cooled it to 1400 K in 9 ps and then to 100 K, and relaxed it. r²SCAN at 500 eV (PAW, Γ point, dipole correction) then relaxed it for up to 12 steps, towards 0.12 eV/Å. Atoms tagged 0 stayed where the potentials put them, and those tagged 2 moved as one body. The undoped stacks' and crystalline oxides' values were calculated beforehand in the DFT code, with the same PAW files. A threshold shift is the vacuum step of a blank, which is the same stack with a layer of HfO₂, less this stack's. In trials with P alone, no chain of bonds joined the silica to the hafnia in 3 of 16 cells. The shift of such a cell is that of two separate faces with the oxide between them, and not of a bonded gate stack.", "check_against_measurements": "This method missed its check: for six elements, differences between mean shifts were 0.32 V off, where 0.25 was allowed and predicting no change gives 0.44. That supports a large change's direction, and not its size. The other quantities are unchecked. No measured shift was compared for P. Measured with Sc alone, in other stacks: −0.05 V for a whole film of its oxide, with fixed charge taken out (Adachi et al., ECS Transactions 11(4), 157, 2007).", "limits": "There is no silicon channel, gate metal or fixed charge, and the layer was put at the interface by hand. The potentials have no explicit long-range electrostatics. PET-MAD's energies favour large dipoles more than r²SCAN's do, so it probably exaggerates differences between layers. The slab's free faces can set its gap. The melt's height is fixed by an assumed volume for each oxide, which the added thickness mostly repeats.", "note": "This is one small glass. Its step scatters from glass to glass by 0.6 to 1.2 V, depending on the layer, so only the mean of many is a prediction. A state's shares are as the DFT code divides it among the atoms, and another division would give other shares.", "zero_of_the_shifts": "The blank only adds HfO₂ to HfO₂, which should shift nothing, yet its vacuum step lies 0.26 ± 0.05 V from that of the stack with no layer, for an unknown cause. So the zero of these shifts is unsure by about that much, and those from the blank were mostly more negative than the measured ones. This layer's mean shift is negative from the blank and positive from the stack with no layer, so the calculation doesn't show which way it moves a threshold.", "threshold_shift_of_all_cells_V": {"mean": -0.219, "standard_error": 0.077, "cells": 128, "mean_from_the_stack_with_no_layer": 0.046}, "r2SCAN": {"vacuum_step_hafnia_less_silica_eV": -1.273, "slab_gap_eV": 4.21, "highest_filled_state_shares": {"Si": 0.01, "O": 0.93, "Hf": 0.01, "Sc": 0.04, "P": 0.0}, "lowest_empty_state_shares": {"Si": 0.0, "O": 0.35, "Hf": 0.48, "Sc": 0.17, "P": 0.0}, "threshold_shift_V": -0.522, "largest_force_left_eV_per_angstrom": 0.828, "dopants": {"P": {"effective_coordination_number": 3.97, "oxygen_bond_angstrom": 1.536, "share_of_its_oxygens_on_Si": 0.25, "share_of_its_oxygens_on_Hf": 0.38}, "Sc": {"effective_coordination_number": 4.73, "oxygen_bond_angstrom": 2.072, "share_of_its_oxygens_on_Si": 0.4, "share_of_its_oxygens_on_Hf": 0.52}}, "Si_O_Si_bridges": 42, "oxygens_on_one_Si": 12, "O_O_bonds": 0}, "structure_from_the_learned_potentials": {"cell_angstrom": [10.5, 10.5, 29.0], "elements": "Si O O Si O O Si O O O O O O O O O O O Si Si O Si O O O O Si Si O O Si O O Si Si O Si O Si Si O O O O Si Si O O O O O O O Si Si O O O Si Si Si O O Si O O O Si O O O Si O O O O Hf O O O O Hf O O O O Hf O O O O O O Hf O Hf O O Hf O O O O Hf Hf Hf Hf Hf O Hf Hf Hf Hf O Hf Hf Hf O Hf O O O O Hf O Hf O O O O O O O O O O Hf O O Hf O Hf O O Sc P O P Sc O O O Sc O Sc O O O O Sc O O Sc O O O", "tags": "0010011010001101100100001001101110110010011110000110110111001001011101011112112111121122221212222122122211212111212211221112211122121222112221121111111111111111111111", "positions_angstrom": [[9.808, 4.388, 6.024], [6.827, 3.411, 7.818], [0.886, 3.843, 12.304], [0.954, 9.727, 6.471], [6.502, 7.398, 5.475], [4.946, 6.797, 9.914], [2.956, 4.461, 9.123], [2.878, 5.903, 8.38], [8.587, 7.457, 9.817], [0.759, 0.532, 5.486], [5.803, 4.938, 6.027], [9.678, 7.114, 7.479], [9.211, 2.927, 15.942], [4.774, 0.26, 11.211], [9.866, 4.404, 7.638], [3.0, 8.279, 9.287], [0.523, 10.304, 17.904], [4.779, 7.23, 7.312], [6.358, 0.833, 6.459], [8.897, 0.498, 11.296], [8.28, 4.0, 5.63], [10.03, 7.358, 5.916], [0.396, 3.266, 5.531], [7.738, 0.859, 7.358], [6.125, 4.525, 10.146], [0.888, 8.255, 5.79], [6.811, 3.658, 6.221], [9.995, 7.016, 10.554], [2.426, 9.73, 11.338], [4.859, 0.7, 7.175], [0.024, 4.332, 9.106], [2.539, 7.278, 11.917], [5.424, 2.62, 12.132], [3.263, 0.778, 7.61], [5.823, 3.375, 9.052], [3.416, 4.822, 10.685], [3.914, 7.117, 8.655], [10.159, 9.804, 7.493], [5.919, 1.385, 11.211], [6.037, 6.415, 6.67], [4.265, 3.652, 8.636], [8.873, 3.975, 12.762], [6.034, 1.931, 9.695], [1.549, 3.728, 9.006], [4.977, 5.456, 10.793], [0.844, 1.93, 6.336], [7.196, 6.24, 7.829], [6.655, 10.052, 5.478], [10.175, 5.834, 5.349], [2.572, 1.805, 11.578], [0.202, 5.812, 9.714], [2.39, 1.992, 6.899], [0.561, 8.227, 10.348], [3.211, 0.585, 10.819], [7.415, 8.677, 5.872], [9.884, 1.624, 11.906], [9.674, 3.495, 10.186], [3.148, 0.818, 9.21], [9.21, 0.554, 8.005], [8.287, 7.394, 8.247], [0.176, 8.729, 17.991], [6.299, 2.237, 5.614], [8.869, 8.301, 5.228], [2.135, 8.273, 10.684], [10.222, 1.77, 7.536], [3.46, 3.776, 13.539], [7.347, 0.816, 11.64], [4.998, 3.845, 13.058], [7.6, 8.695, 7.515], [9.074, 0.365, 9.658], [2.43, 9.941, 7.139], [9.933, 3.262, 11.804], [4.523, 3.247, 18.108], [6.524, 8.059, 19.582], [5.245, 5.839, 15.3], [6.242, 9.084, 23.761], [1.168, 6.573, 16.128], [6.358, 5.53, 20.125], [2.744, 9.086, 23.763], [0.87, 5.075, 18.019], [0.142, 2.358, 17.985], [8.188, 6.865, 19.673], [4.714, 0.48, 17.947], [4.489, 6.681, 21.758], [6.126, 2.644, 19.868], [6.734, 4.173, 16.536], [4.487, 2.683, 23.334], [9.74, 6.645, 23.719], [0.99, 9.405, 21.949], [2.74, 3.832, 23.772], [1.171, 1.803, 15.15], [6.238, 1.39, 23.705], [9.829, 5.672, 15.938], [2.741, 0.02, 22.229], [0.983, 1.435, 21.75], [6.242, 0.021, 22.232], [4.486, 1.43, 21.749], [1.161, 5.97, 14.192], [9.742, 0.025, 22.235], [9.742, 9.088, 23.767], [8.085, 5.935, 17.928], [4.492, 9.403, 21.943], [7.991, 1.434, 21.753], [4.492, 7.937, 23.339], [1.013, 1.227, 19.49], [4.336, 1.598, 19.498], [0.988, 2.683, 23.339], [9.551, 4.133, 17.433], [6.235, 3.832, 23.762], [2.942, 4.474, 18.309], [6.322, 4.161, 18.551], [7.845, 1.404, 19.586], [7.993, 7.937, 23.34], [6.192, 0.152, 20.1], [6.239, 5.272, 22.238], [2.739, 5.272, 22.245], [4.798, 6.974, 19.705], [2.874, 5.626, 16.613], [0.991, 7.939, 23.344], [9.739, 1.392, 23.71], [7.611, 5.727, 14.744], [2.723, 0.267, 20.086], [2.875, 7.921, 15.418], [9.741, 5.275, 22.246], [7.994, 6.683, 21.757], [4.373, 7.19, 16.54], [9.685, 0.615, 20.151], [10.022, 8.182, 16.611], [7.991, 4.157, 21.952], [7.995, 9.406, 21.947], [2.848, 5.712, 19.951], [2.741, 6.644, 23.716], [7.747, 0.22, 17.976], [2.736, 1.39, 23.7], [0.99, 4.158, 21.957], [6.244, 6.641, 23.71], [10.207, 1.277, 16.186], [1.462, 7.717, 18.095], [4.486, 4.154, 21.947], [7.989, 2.686, 23.339], [9.738, 3.834, 23.772], [6.08, 9.617, 18.19], [2.451, 2.744, 19.367], [0.987, 6.686, 21.762], [8.229, 7.27, 16.099], [6.433, 4.885, 15.241], [0.56, 9.023, 13.784], [9.564, 9.331, 13.792], [9.535, 5.56, 13.708], [5.167, 5.36, 12.394], [3.149, 0.172, 13.884], [6.344, 8.143, 16.631], [2.357, 1.913, 13.553], [9.794, 6.582, 12.057], [2.187, 5.26, 12.66], [8.767, 8.085, 14.23], [9.78, 8.126, 19.266], [9.688, 5.533, 20.159], [4.256, 8.26, 18.306], [0.872, 6.48, 19.638], [9.286, 10.499, 14.751], [6.095, 3.754, 14.25], [2.519, 8.942, 13.621], [9.178, 9.679, 12.283], [4.835, 5.739, 18.133], [8.196, 3.257, 18.688]]}, "structure_after_r2SCAN": {"cell_angstrom": [10.5, 10.5, 29.0], "elements": "Si O O Si O O Si O O O O O O O O O O O Si Si O Si O O O O Si Si O O Si O O Si Si O Si O Si Si O O O O Si Si O O O O O O O Si Si O O O Si Si Si O O Si O O O Si O O O Si O O O O Hf O O O O Hf O O O O Hf O O O O O O Hf O Hf O O Hf O O O O Hf Hf Hf Hf Hf O Hf Hf Hf Hf O Hf Hf Hf O Hf O O O O Hf O Hf O O O O O O O O O O Hf O O Hf O Hf O O Sc P O P Sc O O O Sc O Sc O O O O Sc O O Sc O O O", "tags": "0010011010001101100100001001101110110010011110000110110111001001011101011112112111121122221212222122122211212111212211221112211122121222112221121111111111111111111111", "positions_angstrom": [[9.808, 4.388, 6.024], [6.827, 3.411, 7.818], [0.687, 3.99, 12.328], [0.954, 9.727, 6.471], [6.502, 7.398, 5.475], [4.958, 6.904, 9.908], [2.968, 4.469, 9.141], [2.878, 5.903, 8.38], [8.598, 7.407, 9.828], [0.759, 0.532, 5.486], [5.803, 4.938, 6.027], [9.678, 7.114, 7.479], [9.391, 3.921, 15.527], [4.711, 0.432, 11.341], [9.866, 4.404, 7.638], [2.988, 8.314, 9.226], [0.304, 11.074, 17.654], [4.779, 7.23, 7.312], [6.358, 0.833, 6.459], [8.904, 0.628, 11.256], [8.28, 4.0, 5.63], [10.03, 7.358, 5.916], [0.396, 3.266, 5.531], [7.738, 0.859, 7.358], [6.134, 4.617, 10.08], [0.888, 8.255, 5.79], [6.811, 3.658, 6.221], [10.035, 7.047, 10.562], [2.322, 9.939, 11.198], [4.859, 0.7, 7.175], [0.05, 4.417, 9.085], [2.464, 7.51, 11.85], [5.473, 2.75, 12.274], [3.263, 0.778, 7.61], [5.827, 3.411, 9.056], [3.444, 4.924, 10.67], [3.914, 7.117, 8.655], [10.159, 9.804, 7.493], [5.921, 1.503, 11.332], [6.037, 6.415, 6.67], [4.265, 3.652, 8.636], [8.655, 4.08, 12.674], [6.048, 2.022, 9.808], [1.548, 3.75, 9.031], [5.01, 5.549, 10.755], [0.844, 1.93, 6.336], [7.196, 6.24, 7.829], [6.655, 10.052, 5.478], [10.175, 5.834, 5.349], [2.566, 2.117, 11.374], [0.309, 5.892, 9.691], [2.39, 1.992, 6.899], [0.505, 8.333, 10.281], [3.194, 0.795, 10.805], [7.415, 8.677, 5.872], [9.838, 1.819, 11.794], [9.565, 3.688, 10.126], [3.227, 0.852, 9.191], [9.21, 0.554, 8.005], [8.287, 7.394, 8.247], [-0.251, 9.543, 17.753], [6.299, 2.237, 5.614], [8.869, 8.301, 5.228], [2.083, 8.446, 10.57], [10.222, 1.77, 7.536], [3.338, 4.105, 13.35], [7.352, 0.856, 11.689], [4.919, 4.053, 13.04], [7.6, 8.695, 7.515], [9.049, 0.411, 9.643], [2.43, 9.941, 7.139], [9.761, 3.442, 11.733], [4.398, 4.036, 17.916], [6.343, 8.877, 19.271], [5.29, 6.42, 15.22], [6.066, 9.926, 23.517], [1.102, 7.245, 15.779], [6.198, 6.368, 19.915], [2.568, 9.929, 23.518], [0.713, 5.779, 17.857], [-0.088, 3.116, 17.76], [8.008, 7.705, 19.45], [4.503, 1.258, 17.689], [4.312, 7.523, 21.514], [5.982, 3.439, 19.672], [6.821, 4.769, 16.427], [4.311, 3.526, 23.09], [9.564, 7.487, 23.475], [0.814, 10.248, 21.705], [2.564, 4.674, 23.528], [1.249, 2.476, 15.12], [6.062, 2.233, 23.461], [9.651, 6.584, 15.797], [2.565, 0.863, 21.985], [0.807, 2.278, 21.505], [6.066, 0.864, 21.988], [4.31, 2.273, 21.505], [1.118, 6.043, 14.196], [9.566, 0.868, 21.991], [9.566, 9.931, 23.523], [7.869, 6.672, 17.764], [4.315, 10.246, 21.699], [7.815, 2.277, 21.509], [4.316, 8.78, 23.095], [0.838, 1.987, 19.247], [4.186, 2.377, 19.248], [0.812, 3.526, 23.095], [9.41, 4.958, 17.266], [6.059, 4.674, 23.518], [2.788, 5.229, 18.128], [6.203, 4.951, 18.385], [7.682, 2.196, 19.351], [7.817, 8.78, 23.096], [5.992, 0.955, 19.838], [6.063, 6.114, 21.994], [2.563, 6.115, 22.001], [4.622, 7.779, 19.462], [2.741, 6.327, 16.438], [0.815, 8.782, 23.1], [9.562, 2.235, 23.466], [7.548, 6.06, 14.42], [2.55, 1.053, 19.846], [2.826, 8.414, 15.091], [9.564, 6.117, 22.002], [7.818, 7.526, 21.513], [4.294, 7.847, 16.326], [9.507, 1.385, 19.909], [9.128, 9.224, 16.646], [7.815, 5.0, 21.708], [7.818, 10.248, 21.703], [2.679, 6.551, 19.702], [2.565, 7.487, 23.471], [7.517, 1.078, 17.707], [2.56, 2.232, 23.456], [0.814, 5.001, 21.713], [6.068, 7.484, 23.466], [10.165, 2.083, 15.954], [0.993, 8.456, 17.564], [4.31, 4.997, 21.703], [7.813, 3.528, 23.095], [9.562, 4.677, 23.527], [5.905, 10.433, 17.895], [2.272, 3.5, 19.114], [0.81, 7.528, 21.517], [7.913, 7.913, 15.868], [6.384, 5.36, 15.102], [0.352, 8.986, 14.118], [9.51, 9.742, 13.808], [9.514, 5.448, 13.838], [5.271, 5.51, 12.33], [2.722, 0.57, 13.659], [6.09, 8.908, 16.376], [2.132, 2.383, 13.323], [10.008, 6.563, 12.076], [1.938, 5.584, 12.512], [8.33, 8.852, 14.123], [9.66, 8.952, 19.211], [9.523, 6.361, 19.908], [4.001, 8.979, 18.029], [0.678, 7.302, 19.354], [9.536, 11.1, 14.51], [5.839, 4.113, 14.378], [2.288, 9.32, 13.385], [9.467, 9.91, 12.223], [4.724, 6.499, 17.929], [8.09, 4.038, 18.535]]}, "run_times": ["melt and quench of 2 cells with the learned potential PET-MAD, 64 runs (166 atoms): 2,189 to 5,757 s each on 4 vCPUs (AMD EPYC, Intel Xeon).", "r²SCAN relaxation, 128 runs (166 atoms): 149 to 872 s each on 16 vCPUs (AMD EPYC, Intel Xeon).", "HSE06 single point, 4 runs (166 atoms): 520 to 951 s each on 16 vCPUs (AMD EPYC, Intel Xeon)."]}